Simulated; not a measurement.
{"formula": "Nd3CuSnSe7", "space_group": "P6_3", "property": "effective masses", "method": {"name": "r²SCAN+rVV10 without spin–orbit coupling or phonons, as the bare bands' conductivity masses, averaged over each edge's carriers at 300 K", "program": "Our DFT code and BoltzTraP2 26.3.1", "known_error": "We have no test with 4f electrons in the core, and in our tests against HSE06 with spin–orbit coupling, r²SCAN's mean masses were 8% off for the electrons of 12 semiconductors and 13% off for the holes of nine, which were mostly too light."}, "notes": ["A carrier's mass is the harmonic mean over directions.", "The distance to the next band is the least at one k-point, among the states within 0.1 eV of the edge.", "Spin–orbit coupling on its heavy atoms can change the masses markedly.", "Real 4f levels, which are left out, can lie within the gap, and then take the place of a band edge.", "Coordinates of k are in the reciprocal axes of the conventional cell.", "The remaining notes are on the crystal's structure and ground state.", "Nd is calculated as trivalent, with its 4f electrons held in the core, so their moment and levels are left out. Its PAW file is pslibrary's, regenerated with an added f projector that was set by agreement with VASP.", "r²SCAN+rVV10 puts Cu's and Ag's filled d levels too high, so such a compound's gap is typically 0.6 to 1.1 eV too narrow, and can close.", "The ground state's values with spin–orbit coupling are our DFT code's without it, plus the changes that VASP finds in r²SCAN, since our DFT code can't add it with our PAW files that hold 4f electrons in the core."], "values": {"electron_mass_mₑ": 0.77, "electron_masses_by_direction_mₑ": {"in the ab plane": 1.2, "along c": 0.44}, "electron_density_of_states_mass_mₑ": 1.3, "effective_density_of_conduction_states_at_300_K_per_cm3": 3.8e+19, "conduction_bottom_at": "near k = (0, 0, 0.33)", "distance_to_the_next_conduction_band_eV": 0.38, "hole_mass_mₑ": 0.96, "hole_masses_by_direction_mₑ": {"in the ab plane": 0.7, "along c": 3.5}, "hole_density_of_states_mass_mₑ": 1.8, "effective_density_of_valence_states_at_300_K_per_cm3": 6e+19, "valence_top_at": "near k = (0, 0, 0.33)", "distance_to_the_next_valence_band_eV": 0.0}, "structure": {"cell": {"a": 10.526, "c": 6.312}, "sites": [["Nd", "6c", 0.1405, 0.3566, 0], ["Cu", "2a", 0, 0, 0.4463], ["Sn", "2b", "1/3", "2/3", 0.5774], ["Se", "2b", "1/3", "2/3", 0.1831], ["Se", "6c", 0.0833, 0.5678, 0.7482], ["Se", "6c", 0.1038, 0.2575, 0.4618]], "relaxed_in": "r²SCAN+rVV10", "starting_structure": "a calculated one from the Materials Project"}, "ground_state": {"method": "r²SCAN+rVV10", "program": "our DFT code", "energy_above_hull_meV_per_atom": 0, "magnetic_order_without_4f_moments": "none"}, "run_times": {"this_property": ["Our DFT code, r²SCAN+rVV10 single point with band energies, 6 runs (24 atoms, 36 k-points): from 23 s (bands at 16 k-points) to 3.7 min (bands at 320 k-points) on 16 vCPUs (AMD EPYC), summing to 14 min.", "Our DFT code, r²SCAN+rVV10 single point with band energies (24 atoms, 36 k-points, bands at 2 k-points): 30 s on 4 vCPUs (AMD EPYC).", "BoltzTraP2, band interpolation and Boltzmann transport (24 atoms, 7 bands, 562 irreducible k-points): 20 s on 4 vCPUs (AMD EPYC).", "Together these used 3.7 vCPU-hours."]}}